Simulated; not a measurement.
{"formula": "Na3SbS4", "space_group": "I-43m", "property": "electronic permittivity and Born charges", "method": {"name": "HSE06 perturbation theory, with the ions held, on the structure from r²SCAN", "program": "dft", "known_error": "In our tests of HSE06 on 19 crystals without moments, the electronic permittivity was typically 2% from the measured one, and at worst 35% too low."}, "notes": ["The indices and the reflectance, at normal incidence, hold well below the gap and above the vibrations, and the polarisability is by Clausius and Mossotti's relation.", "Tensors have x along a and y in the plane of a and b, and a Born tensor is that of the atom at its site's listed position, with a row for each direction of the field.", "The structure's stability wasn't tested in HSE06.", "The values leave out spin–orbit coupling.", "The remaining notes are on the crystal's structure and ground state.", "The gap in r²SCAN is typically 20 to 30% too narrow, by our tests."], "structure": {"cell": {"a": 7.177}, "sites": [["Na", "6b", 0, 0.5, 0.5], ["Sb", "2a", 0, 0, 0], ["S", "8c", 0.1887, 0.1887, 0.1887]], "relaxed_in": "r²SCAN", "starting_structure": "a calculated one from the Materials Project"}, "values": {"electronic_permittivity": 4.25, "refractive_index": 2.06, "principal_refractive_indices": [2.061, 2.061, 2.061], "birefringence": 0.0, "reflectance_below_the_gap": 0.12, "electronic_polarisability_Å3_per_formula_unit": 22.9, "electronic_permittivity_tensor": [[4.25, 0, 0], [0, 4.25, 0], [0, 0, 4.25]], "born_charges_e": [{"site": "Na", "mean": 1.24, "tensor": [[1.46, 0, 0], [0, 1.13, 0], [0, 0, 1.13]]}, {"site": "Sb", "mean": 3.03}, {"site": "S", "mean": -1.69, "tensor": [[-1.69, -0.21, -0.21], [-0.21, -1.69, -0.21], [-0.21, -0.21, -1.69]]}]}, "ground_state": {"method": "r²SCAN", "program": "dft", "energy_above_hull_meV_per_atom": 5, "magnetic_order": "none"}, "notes_on_the_results": {"notes": ["The remaining notes are on the crystal's structure and ground state.", "The crystal lies 5 meV per atom above another structure of this formula, a measured one (COD 4518779) in space group P-42_1c."]}, "run_times": {"this_property": ["HSE06 single point (8 atoms, 3×3×3 k-mesh): 8 s on 16 vCPUs (AMD EPYC).", "HSE06 DFPT permittivity and Born charges with their ground state (8 atoms, 3×3×3 k-mesh, further k-points of its own for the field's response): 29 s on 16 vCPUs (AMD EPYC).", "Together these used 9.9 vCPU-minutes."]}}